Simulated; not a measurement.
{"formula": "NbPdSn", "space_group": "P6_3/mmc", "property": "electric field gradients and quadrupole couplings", "method": {"name": "r²SCAN", "program": "our DFT code", "known_error": "In our tests on 74 crystals, 83 quadrupole couplings of various elements lay typically 10% from the measured ones, and within 25% four times in five, though small ones can be far off."}, "notes": ["The gradients are for atoms at rest. Vzz is the tensor's principal value of largest size. A coupling is the size of eQVzz/h, for the isotope's tabulated quadrupole moment Q (Stone, IAEA, INDC(NDS)-0833, 2021).", "Spin–orbit coupling is left out, which can move the gradients at and beside Sn. In our tests it moved some heavy elements' by next to nothing, and Bi's in Bi₂Se₃ by over half.", "The gradient at Pd is what is left of large parts that cancel. In our repeats of gradients over 0.3 × 10²¹ V/m² that passed our other checks, our DFT code's and VASP's sizes differed by over a quarter at 3 of 36 sites of Pd and 12 of 55 of Pt."], "caution": "Some of these results are doubtful; see the notes after them.", "structure": {"cell": {"a": 4.598, "c": 5.862}, "sites": [["Nb", "2a", 0, 0, 0], ["Pd", "2c", "1/3", "2/3", 0.25], ["Sn", "2d", "1/3", "2/3", 0.75]], "relaxed_in": "r²SCAN", "starting_structure": "a calculated one from the Alexandria database"}, "values": {"sites": {"Nb": {"Vzz_1e21_V_per_m2": -17.1, "asymmetry": 0.0, "Vzz_axis": "along c (towards a neighbouring Nb)", "isotope": "93Nb", "quadrupole_coupling_size_MHz": 132, "highest_NQR_line_MHz": 22.0}, "Pd": {"Vzz_1e21_V_per_m2": -3.43, "asymmetry": 0.0, "isotope": "105Pd", "quadrupole_coupling_size_MHz": 54.8, "highest_NQR_line_MHz": 16.4}, "Sn": {"Vzz_1e21_V_per_m2": 11.5, "asymmetry": 0.0}}}, "ground_state": {"method": "r²SCAN", "program": "our DFT code", "energy_above_hull_meV_per_atom": 98, "magnetic_order": "none"}, "notes_on_the_results": {"notes": ["By Löwdin's projections, Nb's d orbitals hold 4.32 electrons, and dxy + dx²−y² − (dxz + dyz)/2 − dz² is −0.40, with z along the axis of Vzz. These counts move charge from anions to cations, so they compare only between sites with like neighbours, and to about 0.03 electron. A positive imbalance makes Vzz more positive, but uneven p orbitals, which aren't counted, often outweigh it.", "At Pd and Sn, a coarser mesh of k-points may change the gradient by up to a quarter, or by 0.04 × 10²¹ V/m² where it is small."]}, "run_times": {"this_property": ["Our DFT code, r²SCAN single point with electric field gradients, 2 runs (6 atoms): 20 s (2,156 k-points) and 36 s (4,536 k-points) on 4 vCPUs (Intel Xeon).", "Our DFT code, r²SCAN single point (6 atoms, 1,089 k-points): 12 s on 4 vCPUs (Intel Xeon).", "Together these used 4.5 vCPU-minutes."]}}